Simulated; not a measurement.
{"formula": "CsRbAuAs", "space_group": "P2_1/m", "property": "refractive index and optical absorption", "method": {"name": "r²SCAN+rVV10 by independent particles, moved to HSE06's gap, without excitons, local fields, phonons or spin–orbit coupling", "program": "dft", "known_error": "In our tests on 54 crystals with direct gaps over 1.2 eV, it missed the refractive index measured below the gap by 3% on average, while Abbe numbers were about a quarter too high, and absorption near the edge was often only half the measured."}, "notes": ["If p, d or f levels of Au form a band edge, spin–orbit coupling mixes them, which can brighten a weak or forbidden transition, though not one that parity forbids, and can shrink the spread between polarisations.", "The onsets share the error of HSE06's gap. In our tests on 150 semiconductors to which it gave 1 to 4 eV, HSE06 missed the measured gap by 0.3 eV on average, and was up to about 1 eV too narrow in ionic ones."], "caution": "Some of these results are doubtful; see the notes after them.", "structure": {"cell": {"a": 6.37, "b": 6.495, "c": 6.879, "beta": 108.59}, "sites": [["Cs", "2e", 0.4573, 0.25, 0.833], ["Rb", "2e", 0.8103, 0.25, 0.5076], ["Au", "2a", 0, 0, 0], ["As", "2e", 0.2205, 0.25, 0.2619]], "relaxed_in": "r²SCAN+rVV10", "starting_structure": "a calculated one from the Open Quantum Materials Database"}, "values": {"refractive_index_at_long_wavelengths": 2.61, "electronic_permittivity": 6.82, "refractive_index_at_589_nm": 3.2, "refractive_index_at_589_nm_by_polarisation": {"at 30° from a": 2.57, "at 48° from c": 3.39, "along b": 3.56}, "birefringence_at_long_wavelengths": 0.457, "birefringence_at_589_nm": 0.994, "abbe_number": null, "onset_of_direct_absorption_at_1_per_μm_eV": 1.61, "onset_above_band_gap_eV": 0.22, "onset_of_direct_absorption_at_10_per_μm_eV": 2.35, "direct_absorption_at_589_nm_per_μm": 2.4, "efficiency_of_an_ideal_solar_cell_0.5_μm_thick_by_direct_absorption_percent": 23.5}, "ground_state": {"method": "r²SCAN+rVV10", "program": "dft", "energy_above_hull_meV_per_atom": 1, "magnetic_order": "none"}, "notes_on_the_results": {"notes": ["Every transition is moved up by 0.34 eV, which makes the least direct gap 1.49 eV, as in HSE06. The band gap in HSE06 is 1.39 eV, and without phonons nothing is absorbed between the two.", "The transition across r²SCAN+rVV10's least direct gap, at Γ, is weak: its Kane energy 2|p|²/m is 0.30 eV, as a mean over polarisations. The first transition at that point whose mean Kane energy is 1 eV or more lies 1.16 eV higher.", "Some polarisation reaches 1 per μm at 1.51 eV, and at 2.02 eV all of them do, a spread of 0.50 eV. The first polarisation lies at 17° from a and the last along b, 90° apart.", "Up to 8 eV, the mean ε₂, smoothed by 0.1 eV, has a peak of 11 at 3.4 eV.", "Light of 589 nm lies above the direct gap, so the index there is the real part of a complex one, which we haven't tested and which can change fast with the wavelength. The mean index rises by 0.3981 from 656 to 486 nm, for an Abbe number of 5.5, which doesn't count, since the crystal absorbs at or near those wavelengths.", "Sunlight (AM1.5G) offers 33.3 mA/cm² above the band gap of 1.39 eV, of which a film 500 nm thick on a mirror, with no reflection at its front, absorbs 23.6 by direct transitions. With only the radiative loss of a perfect absorber with that gap, a film's efficiency would be 23.5%.", "Spin–orbit coupling, which is left out, narrows the least direct gap by 0.07 eV, and may move the onsets by as much.", "The remaining notes are on the crystal's structure and ground state.", "At its size, the gap in r²SCAN+rVV10 is typically 20 to 40% too narrow, by our tests, and can be under half the real one."]}, "run_times": {"this_property": ["HSE06 single point with band energies (8 atoms, 60 k-points, bands at 3 k-points): 15 s on 16 vCPUs (Intel Xeon).", "r²SCAN+rVV10 single point with independent-particle optics (8 atoms, 72 k-points, 36-point k-mesh for the optics, 99 bands, k·p interpolation between the k-points): 57 s on 4 vCPUs (Intel Xeon).", "r²SCAN+rVV10 single point with independent-particle optics (8 atoms, 72 k-points, 1 k-point for the optics, 14 empty bands): 37 s on 4 vCPUs (Intel Xeon).", "Together these used 10 vCPU-minutes."]}}